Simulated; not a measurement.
{"series": "Core levels after adsorption of fluorinating gases on hydroxylated monoclinic ZrO₂(-111), with 4.5 bridging OH per nm²", "what_changes": "the gas", "about": "These values are gathered from the members' own records, and the series may have further members that aren't given here. A pair of members is compared in the methods that have both. The methods disagree on it if two put it in opposite orders, each by more than any stated margin, and it's otherwise too close to tell if one is within that margin. Signs are counted likewise. A percentage is null where the mean size is within the margin. Agreement between methods doesn't show that they're right.", "quantities": [{"quantity": "F 1s binding energy from the clean face's vacuum level, in eV", "methods_and_checks": ["Plane-wave PAW DFT in VASP 6.6.1, as the difference of total energies with and without a core hole, corrected on a surface for the hole's periodic images. Each functional takes the same structure, which r²SCAN+rVV10 in our DFT code relaxed, mostly from a learned potential's proposal. Each element's binding energies are tied to one measured line, so the functionals' agreement on their size shows little, and it's their changes between members that test them. The runs have a frozen core, and on our test molecules r²SCAN's 2p shifts of Al, Si, P and S were on average 6 to 7% larger than all-electron PySCF's, by up to 0.6 eV, and some metals' were off by as large a share or more. A small shift whose initial- and final-state parts nearly cancel can be off by a larger one. A member with unlike atoms of an element gives the sort that its note names. Unless the quantity names an element, that atom can be of another element from one member to the next, as the one that binds comes first. Outside metals each face has its own zero, its vacuum level, so a change of binding energy between faces includes that of their potentials, and spectra wouldn't show it as it stands. Members can differ in their site and coverage, and their own records have the known errors."], "members": [{"member": "HF", "note": "1s of F in HF, bonded to H, and to Zr of the surface; its sort is unchecked against measurements", "r²SCAN": 690.26, "HSE06": 690.19, "PBEsol": 690.21}, {"member": "NF3", "note": "1s of F in NF3, bonded to N; its own record has a doubt; its sort is unchecked against measurements. Its energy was slow to settle, probably as electrons drifted into a level that the hole pulls down, so every functional's value may include some or all of that transfer.", "r²SCAN": 693.26, "HSE06": 693.56, "PBEsol": 693.22}, {"member": "SF6", "note": "1s of F in SF6, bonded to S, and to Zr of the surface; its own record has a doubt; its sort is unchecked against measurements. Its energy was slow to settle, probably as electrons drifted into a level that the hole pulls down, so every functional's value may include some or all of that transfer.", "HSE06": 693.79, "PBEsol": 693.55}, {"member": "ClF3", "note": "1s of F in ClF3, bonded to Zr of the surface; its sort is unchecked against measurements", "r²SCAN": 688.78, "HSE06": 688.68, "PBEsol": 688.86}, {"member": "XeF2", "note": "1s of F in XeF2, bonded to Xe, and to Zr of the surface; its own record has a doubt; its sort is unchecked against measurements. Its energy was slow to settle, probably as electrons drifted into a level that the hole pulls down, so every functional's value may include some or all of that transfer.", "r²SCAN": 689.89, "HSE06": 689.97, "PBEsol": 689.93}]}, {"quantity": "shift of the named atom's line from the free molecule's, in eV", "methods_and_checks": ["Plane-wave PAW DFT in VASP 6.6.1, as the difference of total energies with and without a core hole, corrected on a surface for the hole's periodic images. Each functional takes the same structure, which r²SCAN+rVV10 in our DFT code relaxed, mostly from a learned potential's proposal. Each element's binding energies are tied to one measured line, so the functionals' agreement on their size shows little, and it's their changes between members that test them. The runs have a frozen core, and on our test molecules r²SCAN's 2p shifts of Al, Si, P and S were on average 6 to 7% larger than all-electron PySCF's, by up to 0.6 eV, and some metals' were off by as large a share or more. A small shift whose initial- and final-state parts nearly cancel can be off by a larger one. A member with unlike atoms of an element gives the sort that its note names. Unless the quantity names an element, that atom can be of another element from one member to the next, as the one that binds comes first. Outside metals each face has its own zero, its vacuum level, so a change of binding energy between faces includes that of their potentials, and spectra wouldn't show it as it stands. Members can differ in their site and coverage, and their own records have the known errors."], "members": [{"member": "HF", "note": "1s of F in HF, bonded to H, and to Zr of the surface; counted from free HF's F bonded to H; its sort is unchecked against measurements", "r²SCAN": -4.05, "HSE06": -4.12, "PBEsol": -4.1}, {"member": "NF3", "note": "1s of N in NF3, bonded to 3 F, and to Zr of the surface; counted from free NF3's N bonded to 3 F; its own record has a doubt; its sort is unchecked against measurements. Its energy was slow to settle, probably as electrons drifted into a level that the hole pulls down, so every functional's value may include some or all of that transfer.", "r²SCAN": -2.03, "HSE06": -1.56, "PBEsol": -2.24}, {"member": "SF6", "note": "1s of F in SF6, bonded to S, and to Zr of the surface; counted from free SF6's F bonded to S; its own record has a doubt; its sort is unchecked against measurements. Its energy was slow to settle, probably as electrons drifted into a level that the hole pulls down, so every functional's value may include some or all of that transfer.", "HSE06": -1.1, "PBEsol": -1.24}, {"member": "ClF3", "note": "2p3/2 of Cl in ClF3, bonded to 2 F, and to O of the surface; counted from free ClF3's Cl bonded to 3 F; its own record has a doubt; its sort is unchecked against measurements. Its energy was slow to settle, probably as electrons drifted into a level that the hole pulls down, so every functional's value may include some or all of that transfer.", "r²SCAN": -4.68, "HSE06": -4.27, "PBEsol": -4.61}, {"member": "XeF2", "note": "1s of F in XeF2, bonded to Xe, and to Zr of the surface; counted from free XeF2's F bonded to Xe; its own record has a doubt; its sort is unchecked against measurements. Its energy was slow to settle, probably as electrons drifted into a level that the hole pulls down, so every functional's value may include some or all of that transfer.", "r²SCAN": -1.46, "HSE06": -1.25, "PBEsol": -1.53}]}, {"quantity": "shift from the substrate's own line, of a surface atom that the species has changed, in eV", "methods_and_checks": ["Plane-wave PAW DFT in VASP 6.6.1, as the difference of total energies with and without a core hole, corrected on a surface for the hole's periodic images. Each functional takes the same structure, which r²SCAN+rVV10 in our DFT code relaxed, mostly from a learned potential's proposal. Each element's binding energies are tied to one measured line, so the functionals' agreement on their size shows little, and it's their changes between members that test them. The runs have a frozen core, and on our test molecules r²SCAN's 2p shifts of Al, Si, P and S were on average 6 to 7% larger than all-electron PySCF's, by up to 0.6 eV, and some metals' were off by as large a share or more. A small shift whose initial- and final-state parts nearly cancel can be off by a larger one. A member with unlike atoms of an element gives the sort that its note names. Unless the quantity names an element, that atom can be of another element from one member to the next, as the one that binds comes first. Outside metals each face has its own zero, its vacuum level, so a change of binding energy between faces includes that of their potentials, and spectra wouldn't show it as it stands. Members can differ in their site and coverage, and their own records have the known errors."], "members": [{"member": "HF", "note": "3d5/2 of surface Zr bonded to 7 O, and to F of the species; its sort is unchecked against measurements", "r²SCAN": 0.38, "HSE06": 0.39, "PBEsol": 0.36}, {"member": "NF3", "note": "3d5/2 of surface Zr bonded to 6 O, and to N of the species; its sort is unchecked against measurements", "r²SCAN": -0.23, "HSE06": -0.24, "PBEsol": -0.21}, {"member": "SF6", "note": "3d5/2 of surface Zr bonded to 6 O, and to F of the species; its sort is unchecked against measurements", "r²SCAN": -0.21, "HSE06": -0.21, "PBEsol": -0.17}, {"member": "ClF3", "note": "3d5/2 of surface Zr bonded to 6 O, and to F of the species; its sort is unchecked against measurements", "r²SCAN": -0.05, "HSE06": -0.05, "PBEsol": -0.04}, {"member": "XeF2", "note": "3d5/2 of surface Zr bonded to 6 O, and to F of the species; its sort is unchecked against measurements", "r²SCAN": -0.15, "HSE06": -0.16, "PBEsol": -0.13}], "agreement": {"margin": 0.1, "all methods": {"on_each_member's_sign": {"agree": 4, "disagree": 0, "too_close_to_tell": 1}, "on_each_pair's_order": {"agree": 6, "disagree": 0, "too_close_to_tell": 4}}, "HSE06 against r²SCAN": {"on_each_member's_sign": {"agree": 4, "disagree": 0, "too_close_to_tell": 1}, "on_each_pair's_order": {"agree": 6, "disagree": 0, "too_close_to_tell": 4}, "mean_difference": -0.002, "mean_absolute_difference_as_percent_of_the_mean_size": 2.9, "mean_absolute_difference_in_changes_between_members_as_percent_of_their_mean_size": 3.6}, "PBEsol against r²SCAN": {"on_each_member's_sign": {"agree": 4, "disagree": 0, "too_close_to_tell": 1}, "on_each_pair's_order": {"agree": 6, "disagree": 0, "too_close_to_tell": 4}, "mean_difference": 0.014, "mean_absolute_difference_as_percent_of_the_mean_size": 10.8, "mean_absolute_difference_in_changes_between_members_as_percent_of_their_mean_size": 9.4}}}]}